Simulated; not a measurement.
{"material": "amorphous SiO₂/largely crystalline HfO₂ with an oxide layer of 50% Al and 50% Bi", "family": "dipole layers between amorphous silica and largely crystalline hafnia", "design": {"dopant": "Bi", "codopant": "Al", "share": 50}, "added_cations_1e14_per_cm2": {"Al": 3.63, "Bi": 3.63}, "method": "Learned potentials made this structure. NEP89 quenched the two films, and PET-MAD relaxed them, and then, with every mass set to 25 u, melted the middle of the stack at 5000 K, held it at 3200 K for 4.5 ps, cooled it to 1400 K in 9 ps and then to 100 K, and relaxed it. r²SCAN at 500 eV (PAW, Γ point, dipole correction) then relaxed it for up to 12 steps, towards 0.12 eV/Å. Atoms tagged 0 stayed where the potentials put them, and those tagged 2 moved as one body. The undoped stacks' and crystalline oxides' values were calculated beforehand in the DFT code, with the same PAW files. A threshold shift is the vacuum step of a blank, which is the same stack with a layer of HfO₂, less this stack's.", "check_against_measurements": "This method missed its check: for six elements, differences between mean shifts were 0.32 V off, where 0.25 was allowed and predicting no change gives 0.44. That supports a large change's direction, and not its size. The other quantities are unchecked. Measured with Al alone, in other stacks: +40 mV for each 10¹⁴/cm² (Suarez-Segovia et al., IEEE Electron Device Letters), and +0.12 V for 0.56 nm of its oxide (Zheng et al., IEEE Transactions on Electron Devices, 2022). No measured shift was compared for Bi.", "limits": "There is no silicon channel, gate metal or fixed charge, and the layer was put at the interface by hand. The potentials have no explicit long-range electrostatics. PET-MAD's energies favour large dipoles more than r²SCAN's do, so it probably exaggerates differences between layers. The slab's free faces can set its gap. The melt's height is fixed by an assumed volume for each oxide, which the added thickness mostly repeats.", "note": "This is one small glass. Its step scatters from glass to glass by 0.6 to 1.2 V, depending on the layer, so only the mean of many is a prediction. A state's shares are as the DFT code divides it among the atoms, and another division would give other shares.", "zero_of_the_shifts": "The blank only adds HfO₂ to HfO₂, which should shift nothing, yet its vacuum step lies 0.26 ± 0.05 V from that of the stack with no layer, for an unknown cause. So the zero of these shifts is unsure by about that much, and those from the blank were mostly more negative than the measured ones.", "threshold_shift_of_all_cells_V": {"mean": -0.333, "standard_error": 0.073, "cells": 126, "mean_from_the_stack_with_no_layer": -0.07}, "r2SCAN": {"vacuum_step_hafnia_less_silica_eV": -1.071, "slab_gap_eV": 3.606, "highest_filled_state_shares": {"O": 0.95, "Si": 0.0, "Hf": 0.05, "Al": 0.0, "Bi": 0.0}, "lowest_empty_state_shares": {"O": 0.45, "Si": 0.02, "Hf": 0.08, "Al": 0.01, "Bi": 0.44}, "threshold_shift_V": -0.454, "largest_force_left_eV_per_angstrom": 0.426, "dopants": {"Al": {"effective_coordination_number": 3.95, "oxygen_bond_angstrom": 1.761, "share_of_its_oxygens_on_Si": 0.29, "share_of_its_oxygens_on_Hf": 0.64}, "Bi": {"effective_coordination_number": 3.29, "oxygen_bond_angstrom": 2.157, "share_of_its_oxygens_on_Si": 0.36, "share_of_its_oxygens_on_Hf": 0.64}}, "Si_O_Si_bridges": 44, "oxygens_on_one_Si": 8, "O_O_bonds": 0}, "structure_from_the_learned_potentials": {"cell_angstrom": [10.5, 10.5, 29.0], "elements": "O Si Si O O O Si O O O O Si O Si Si O Si Si O O O Si Si O O O O O O O O O Si O O O Si Si O O O Si O O O O Si O Si O Si O O O O Si O O Si Si O O Si Si O O Si O Si O O O Hf O O Hf O O Hf O O O Hf Hf Hf O O Hf O O Hf O O Hf O O O Hf O O O O O O Hf Hf O O O O O O O O O O O Hf Hf O O O O O O Hf Hf O O Hf O O Hf Hf Hf O O O O Hf O Hf Hf Hf O Al O O O O O Al O O Bi Bi O O Bi Al Al O Bi O", "tags": "11011110011110101111101110110111100101000000001100000110011111001001000012212211222112212211122211111112211121121222122111212212221122222111122111111111111111111111", "positions_angstrom": [[1.614, 2.391, 9.165], [1.696, 7.83, 9.257], [0.545, 3.571, 8.788], [9.933, 2.127, 14.02], [10.331, 4.34, 9.964], [9.347, 10.248, 13.223], [5.165, 2.525, 11.772], [4.433, 6.752, 5.201], [5.133, 9.379, 5.697], [8.711, 9.852, 10.618], [4.868, 5.554, 9.441], [9.637, 6.923, 10.931], [1.526, 0.397, 13.402], [8.955, 9.348, 6.838], [5.37, 9.225, 11.736], [5.259, 4.156, 5.257], [2.799, 4.222, 12.083], [8.439, 9.436, 12.146], [4.209, 3.806, 11.396], [5.168, 1.629, 10.369], [2.2, 8.475, 12.59], [8.358, 6.497, 8.091], [2.475, 10.104, 12.332], [6.683, 2.784, 12.289], [4.421, 1.926, 13.121], [4.256, 7.725, 7.638], [8.674, 6.611, 9.688], [1.653, 3.055, 11.626], [6.817, 6.023, 8.015], [6.823, 9.449, 12.531], [2.838, 4.09, 13.681], [2.646, 5.896, 11.792], [5.938, 0.56, 9.4], [9.848, 2.943, 7.814], [9.446, 10.3, 8.052], [4.118, 10.106, 12.321], [4.066, 5.213, 5.635], [1.253, 1.803, 10.612], [5.896, 3.523, 7.667], [5.955, 1.586, 5.742], [10.474, 4.151, 5.524], [6.244, 3.152, 6.121], [1.408, 8.662, 7.875], [2.59, 8.597, 5.634], [10.284, 9.016, 5.912], [8.441, 7.936, 7.411], [3.144, 7.456, 11.66], [10.081, 1.455, 10.331], [6.064, 0.06, 6.355], [7.864, 3.404, 5.935], [1.165, 8.214, 6.341], [2.559, 4.74, 5.187], [1.379, 4.453, 7.691], [7.506, 1.108, 9.296], [1.968, 0.388, 10.967], [1.242, 4.994, 6.139], [0.971, 6.608, 6.17], [2.334, 6.391, 8.924], [0.002, 0.604, 14.06], [8.999, 0.466, 9.483], [5.742, 9.639, 10.211], [7.12, 4.18, 9.878], [9.262, 3.897, 6.599], [3.867, 6.323, 8.428], [2.916, 8.305, 10.249], [5.434, 0.229, 7.855], [4.122, 8.143, 6.04], [0.429, 7.635, 10.254], [6.134, 4.733, 8.729], [9.126, 5.378, 7.241], [7.634, 10.082, 6.198], [3.843, 5.244, 7.234], [1.939, 10.194, 19.758], [5.568, 7.713, 21.996], [5.566, 10.436, 21.802], [0.408, 7.572, 18.495], [9.067, 7.713, 21.994], [7.319, 5.227, 23.757], [1.139, 4.93, 16.773], [5.663, 1.596, 17.975], [9.07, 10.436, 21.803], [0.317, 2.786, 23.807], [9.067, 3.934, 23.384], [9.004, 10.196, 19.651], [5.568, 0.275, 19.589], [3.816, 5.227, 23.757], [9.065, 2.462, 21.994], [7.527, 2.314, 17.975], [3.816, 8.035, 23.809], [7.317, 2.785, 23.813], [9.118, 5.189, 19.659], [0.371, 1.046, 20.187], [10.447, 3.118, 16.795], [9.069, 9.183, 23.386], [0.318, 8.035, 23.809], [0.318, 10.478, 23.76], [7.914, 2.91, 15.954], [3.931, 3.109, 17.505], [4.462, 7.178, 17.184], [7.466, 3.902, 19.133], [10.136, 3.571, 19.753], [2.257, 8.476, 18.714], [4.619, 6.464, 19.761], [0.316, 5.228, 23.757], [2.068, 3.933, 23.384], [0.487, 2.326, 18.558], [2.014, 3.636, 18.162], [9.41, 8.847, 17.89], [7.317, 10.476, 23.76], [8.935, 7.676, 14.88], [7.286, 10.484, 15.955], [9.069, 5.187, 21.8], [7.295, 6.374, 20.015], [2.068, 10.436, 21.803], [5.568, 5.187, 21.801], [5.568, 2.462, 21.997], [7.132, 9.254, 19.509], [5.568, 3.934, 23.384], [7.317, 6.598, 22.284], [3.717, 0.753, 20.172], [0.185, 9.104, 19.969], [4.745, 9.284, 18.515], [2.068, 2.461, 21.995], [7.015, 7.476, 17.108], [3.817, 2.786, 23.81], [3.817, 1.347, 22.285], [5.577, 4.732, 19.738], [7.318, 8.035, 23.811], [2.066, 5.187, 21.801], [2.068, 9.183, 23.385], [7.359, 1.234, 20.074], [9.148, 1.159, 18.209], [0.316, 6.597, 22.283], [5.568, 9.183, 23.386], [0.316, 1.347, 22.284], [2.067, 7.713, 21.993], [3.817, 10.477, 23.761], [4.294, 3.333, 19.471], [9.978, 5.721, 17.89], [5.999, 7.655, 18.801], [5.071, 2.911, 15.516], [7.316, 1.347, 22.286], [3.817, 6.598, 22.283], [8.208, 8.79, 16.314], [0.131, 6.502, 20.171], [3.441, 8.555, 17.392], [9.779, 5.698, 12.025], [2.961, 9.523, 16.085], [0.277, 0.12, 15.568], [2.733, 1.927, 15.813], [5.442, 4.596, 17.591], [9.568, 3.237, 15.323], [1.759, 0.726, 18.005], [10.332, 4.86, 15.02], [5.001, 5.717, 15.88], [6.614, 1.638, 14.64], [9.008, 7.926, 12.078], [3.171, 4.685, 16.246], [0.01, 6.729, 13.998], [1.943, 0.387, 16.232], [3.597, 2.72, 14.493], [4.758, 7.695, 11.928], [8.637, 3.726, 11.209], [1.404, 6.893, 16.782]]}, "structure_after_r2SCAN": {"cell_angstrom": [10.5, 10.5, 29.0], "elements": "O Si Si O O O Si O O O O Si O Si Si O Si Si O O O Si Si O O O O O O O O O Si O O O Si Si O O O Si O O O O Si O Si O Si O O O O Si O O Si Si O O Si Si O O Si O Si O O O Hf O O Hf O O Hf O O O Hf Hf Hf O O Hf O O Hf O O Hf O O O Hf O O O O O O Hf Hf O O O O O O O O O O O Hf Hf O O O O O O Hf Hf O O Hf O O Hf Hf Hf O O O O Hf O Hf Hf Hf O Al O O O O O Al O O Bi Bi O O Bi Al Al O Bi O", "tags": "11011110011110101111101110110111100101000000001100000110011111001001000012212211222112212211122211111112211121121222122111212212221122222111122111111111111111111111", "positions_angstrom": [[1.6, 2.383, 9.165], [1.652, 7.801, 9.254], [0.545, 3.571, 8.788], [9.898, 2.09, 13.898], [10.326, 4.348, 9.948], [9.261, 10.237, 13.17], [4.999, 2.512, 11.747], [4.433, 6.752, 5.201], [5.133, 9.379, 5.697], [8.67, 9.792, 10.585], [4.868, 5.561, 9.438], [9.588, 6.85, 10.948], [1.468, 0.352, 13.371], [8.955, 9.348, 6.838], [5.341, 9.163, 11.709], [5.259, 4.156, 5.257], [2.686, 4.234, 12.036], [8.407, 9.359, 12.111], [4.094, 3.811, 11.342], [5.129, 1.633, 10.35], [2.183, 8.463, 12.589], [8.358, 6.497, 8.091], [2.472, 10.088, 12.328], [6.456, 2.737, 12.448], [4.123, 1.895, 13.011], [4.256, 7.725, 7.638], [8.644, 6.63, 9.67], [1.558, 3.042, 11.611], [6.817, 6.023, 8.015], [6.79, 9.353, 12.505], [2.711, 4.13, 13.636], [2.563, 5.899, 11.748], [5.916, 0.555, 9.402], [9.848, 2.943, 7.814], [9.446, 10.3, 8.052], [4.121, 10.055, 12.337], [4.066, 5.213, 5.635], [1.23, 1.769, 10.599], [5.896, 3.523, 7.667], [5.955, 1.586, 5.742], [10.474, 4.151, 5.524], [6.244, 3.152, 6.121], [1.408, 8.662, 7.875], [2.59, 8.597, 5.634], [10.284, 9.016, 5.912], [8.441, 7.936, 7.411], [3.083, 7.446, 11.629], [10.087, 1.384, 10.316], [6.064, 0.06, 6.355], [7.864, 3.404, 5.935], [1.165, 8.214, 6.341], [2.559, 4.74, 5.187], [1.379, 4.453, 7.691], [7.487, 1.087, 9.313], [2.005, 0.391, 10.962], [1.242, 4.994, 6.139], [0.971, 6.608, 6.17], [2.333, 6.383, 8.913], [-0.071, 0.563, 13.989], [8.977, 0.43, 9.487], [5.706, 9.633, 10.2], [7.093, 4.176, 9.902], [9.262, 3.897, 6.599], [3.867, 6.323, 8.428], [2.862, 8.312, 10.234], [5.434, 0.229, 7.855], [4.122, 8.143, 6.04], [0.408, 7.546, 10.264], [6.134, 4.733, 8.729], [9.126, 5.378, 7.241], [7.634, 10.082, 6.198], [3.843, 5.244, 7.234], [1.775, 10.007, 19.624], [5.396, 7.502, 21.858], [5.395, 10.225, 21.664], [0.192, 7.425, 18.39], [8.896, 7.501, 21.856], [7.148, 5.015, 23.619], [0.919, 4.716, 16.653], [5.385, 1.477, 17.877], [8.898, 10.225, 21.665], [0.145, 2.575, 23.669], [8.896, 3.722, 23.246], [8.818, 10.028, 19.55], [5.384, 0.129, 19.467], [3.645, 5.016, 23.619], [8.894, 2.251, 21.856], [7.335, 1.997, 17.624], [3.645, 7.824, 23.671], [7.145, 2.574, 23.675], [8.955, 4.923, 19.526], [0.223, 0.832, 20.05], [10.224, 2.967, 16.668], [8.897, 8.972, 23.248], [0.146, 7.824, 23.671], [0.147, 10.266, 23.622], [7.71, 2.837, 15.683], [3.754, 2.993, 17.45], [4.227, 7.048, 17.05], [7.356, 3.622, 18.817], [10.07, 3.387, 19.718], [2.026, 8.313, 18.447], [4.47, 6.261, 19.638], [0.145, 5.016, 23.619], [1.896, 3.722, 23.246], [0.297, 2.139, 18.445], [1.813, 3.452, 18.04], [9.199, 8.7, 17.824], [7.146, 10.264, 23.622], [8.856, 7.862, 14.921], [7.189, 10.685, 16.253], [8.898, 4.975, 21.662], [7.129, 6.134, 19.835], [1.897, 10.224, 21.664], [5.396, 4.976, 21.663], [5.396, 2.251, 21.859], [6.944, 9.069, 19.353], [5.396, 3.722, 23.246], [7.145, 6.387, 22.146], [3.533, 0.59, 20.042], [0.024, 8.905, 19.851], [4.543, 9.117, 18.436], [1.896, 2.25, 21.857], [6.775, 7.393, 16.942], [3.646, 2.575, 23.672], [3.646, 1.135, 22.147], [5.488, 4.54, 19.589], [7.146, 7.824, 23.673], [1.895, 4.976, 21.663], [1.896, 8.972, 23.247], [7.185, 1.013, 19.941], [9.011, 1.008, 18.124], [0.145, 6.386, 22.145], [5.397, 8.972, 23.248], [0.144, 1.136, 22.146], [1.895, 7.502, 21.855], [3.646, 10.266, 23.623], [4.106, 3.225, 19.379], [9.885, 5.533, 17.795], [5.794, 7.474, 18.679], [4.904, 2.91, 15.36], [7.145, 1.136, 22.148], [3.645, 6.387, 22.145], [7.942, 8.83, 16.329], [-0.078, 6.327, 20.034], [3.321, 8.493, 17.243], [9.551, 5.574, 11.956], [2.891, 9.474, 15.932], [0.171, 0.066, 15.497], [2.582, 1.863, 15.727], [5.248, 4.504, 17.477], [9.393, 3.18, 15.159], [1.639, 0.584, 17.894], [10.165, 4.785, 14.932], [4.795, 5.583, 15.744], [6.326, 1.594, 14.457], [9.012, 7.88, 12.083], [2.965, 4.598, 16.183], [0.052, 6.862, 14.357], [1.836, 0.307, 16.123], [3.379, 2.707, 14.411], [4.707, 7.646, 11.872], [8.689, 3.747, 11.187], [0.988, 6.792, 16.345]]}, "run_times": ["melt and quench of 2 cells with the learned potential PET-MAD, 64 runs (164 atoms): 3,528 to 5,524 s each on 4 vCPUs (AMD EPYC).", "r²SCAN relaxation, 128 runs (164 atoms): 132 to 892 s each on 16 vCPUs (AMD EPYC, Intel Xeon).", "HSE06 single point, 4 runs (164 atoms): 434 to 742 s each on 16 vCPUs (AMD EPYC, Intel Xeon)."]}